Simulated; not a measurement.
{"formula": "Mg3Ir2Ga9", "space_group": "Immm", "property": "Bader charges", "method": {"name": "r²SCAN, with Bader's analysis of the density", "program": "our DFT code", "known_error": "In our tests on over 100 crystals, our DFT code's and VASP's mean charges of an element differed by 0.01 e in the median, and by about 0.3 e at most, in perchlorates, where our DFT code's match a calculation with all the electrons."}, "notes": ["Sites are numbered by element in the order of the structure's list, and are given only where an element's atoms differ by 0.05 e or more.", "A Bader charge is not an oxidation state: in a salt it's usually smaller, and in an alloy it also counts how the atoms share the space.", "Our own script averages the atoms' charges, and gives any maximum of the density on a bond between two like atoms of a non-metal or metalloid to those atoms.", "Electrons between the atoms, as in an electride, count as an atom's unless the density has a maximum there.", "The values leave out spin–orbit coupling."], "values": {"mean_charges_e": {"Mg": 1.61, "Ir": -1.45, "Ga": -0.21}, "charges_of_unlike_sites_e": {"Mg1": 1.58, "Mg2": 1.63, "Ga1": 0.44, "Ga2": -0.05, "Ga3": -0.54}, "mean_basin_volumes_Å3": {"Mg": 6.5, "Ir": 23.2, "Ga": 18.6}}, "structure": {"cell": {"a": 4.115, "b": 9.736, "c": 11.634}, "sites": [["Mg", "2a", 0, 0, 0], ["Mg", "4i", 0, 0, 0.2958], ["Ir", "4h", 0, 0.159, 0.5], ["Ga", "2d", 0.5, 0, 0.5], ["Ga", "8l", 0, 0.2881, 0.1404], ["Ga", "8l", 0, 0.3691, 0.357]], "relaxed_in": "r²SCAN", "starting_structure": "a calculated one from the Alexandria database"}, "ground_state": {"method": "r²SCAN", "program": "our DFT code", "energy_above_hull_meV_per_atom": 75, "magnetic_order": "none"}, "run_times": {"this_property": ["Our DFT code, r²SCAN single point with Bader charges (14 atoms, 375 k-points): 16 s on 16 vCPUs (AMD EPYC)."]}}